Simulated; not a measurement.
{"formula": "CoIrPt6", "space_group": "I4/mmm", "property": "Bader charges", "method": {"name": "r²SCAN, with Bader's analysis of the density", "program": "our DFT code", "known_error": "In our tests on over 100 crystals, our DFT code's and VASP's mean charges of an element differed by 0.01 e in the median, and by about 0.3 e at most, in perchlorates, where our DFT code's match a calculation with all the electrons."}, "notes": ["Sites are numbered by element in the order of the structure's list, and are given only where an element's atoms differ by 0.05 e or more.", "A Bader charge is not an oxidation state: in a salt it's usually smaller, and in an alloy it also counts how the atoms share the space.", "Our own script averages the atoms' charges, and gives any maximum of the density on a bond between two like atoms of a non-metal or metalloid to those atoms.", "Electrons between the atoms, as in an electride, count as an atom's unless the density has a maximum there.", "The values leave out spin–orbit coupling.", "The remaining notes are on the crystal's structure and ground state.", "r²SCAN puts the magnetic metals Cr, Fe and Co too low in energy beside many of their compounds, so one that has been made can seem unstable, most of all where that element is among its competing phases.", "r²SCAN can give a metal moments that are too large, or that the real one lacks, and can choose the wrong order."], "structure": {"cell": {"a": 3.867, "c": 15.747}, "sites": [["Co", "2a", 0, 0, 0], ["Ir", "2b", 0, 0, 0.5], ["Pt", "4e", 0, 0, 0.2529], ["Pt", "8g", 0, 0.5, 0.1185]], "relaxed_in": "r²SCAN", "starting_structure": "a calculated one from the Alexandria database"}, "values": {"mean_charges_e": {"Co": 0.78, "Ir": 0.0, "Pt": -0.13}, "charges_of_unlike_sites_e": {"Pt1": -0.07, "Pt2": -0.16}, "mean_basin_volumes_Å3": {"Co": 9.3, "Ir": 15.1, "Pt": 15.5}}, "ground_state": {"method": "r²SCAN", "program": "our DFT code", "energy_above_hull_meV_per_atom": 25, "magnetic_order": "antiferromagnetic"}, "run_times": {"this_property": ["Our DFT code, r²SCAN single point with Bader charges (16 atoms, 392 k-points, spin-polarised): 41 s on 16 vCPUs (AMD EPYC)."]}}